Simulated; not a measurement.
{"formula": "SbTeI", "space_group": "C2/m", "property": "relaxed structure and ground state", "method": {"name": "LAK", "program": "VASP 6.6.1", "in_general": "The crystal is relaxed with density functional theory in VASP, a plane-wave PAW code, using LAK, a meta-GGA functional, with spin. DFT starts from a learned potential's guess (PET-MAD or PET-OMat) where that lies near the starting structure, and from the starting structure too where the guess goes far. A few collinear magnetic orders are tried wherever a moment survives, and the relaxation keeps the starting symmetry unless such an order lowers it. All this is at 0 K, for perfectly ordered crystals, without zero-point energy, spin–orbit coupling, a Hubbard U or long-range dispersion forces. VASP gives the energies, forces and stresses, and our own optimiser moves the atoms and the cell, with the stress corrected for the finite cutoff.", "caveats": ["Spin–orbit coupling, which is left out, may narrow this gap. In our tests on 207 iodides, pooled over methods from PBE and r²SCAN to hybrids and G₀W₀, it took 0.2 eV off the gap in the median, and up to 0.5.", "It is sometimes given in P-1, a subgroup of this structure's C2/m."]}, "values": {"volume_Å3_per_atom": 40.07, "density_g_per_cm3": 5.2, "formation_energy_eV_per_atom": -0.218, "band_gap_eV": 1.07, "least_direct_gap_eV": 1.34, "magnetic_order": "none"}, "structure": {"cell": {"a": 14.38, "b": 4.389, "c": 9.826, "beta": 129.16}, "sites": [["Sb", "4i", 0.1313, 0, 0.2654], ["Te", "4i", 0.1829, 0, 0.5997], ["I", "4i", 0.4206, 0, 0.1383]], "relaxed_in": "LAK", "starting_structure": "a measured one from the Crystallography Open Database", "before_relaxation": {"space_group": "C2/m", "cell": {"a": 13.676, "b": 4.228, "c": 9.194, "beta": 128.59}, "sites": [["Sb", "4i", 0.1342, 0, 0.2534], ["Te", "4i", 0.174, 0, 0.5944], ["I", "4i", 0.4184, 0, 0.1365]]}}, "measured": ["Measured at an unlisted temperature: a = 13.676 Å, b = 4.228 Å, c = 9.194 Å and β = 128.59° (Ibanez et al., Journal of Solid State Chemistry, 1983; COD 1008205). The relaxed volume is 15.7% larger. In the measured cell, the relaxed fractional coordinates put every atom within 0.14 Å of its measured place."], "notes_on_the_results": {"notes": ["Relaxed SbTeI: space group C2/m, 6 atoms in the primitive cell, 40.07 Å³ per atom, 5.20 g/cm³", "Neighbours: Sb has 3 Te (1 at 2.87 and 2 at 3.04 Å) and 2 I at 3.28 Å [SbTe₃I₂ square pyramid]. Te has 3 Sb (1 at 2.87 and 2 at 3.04 Å). I has 2 Sb at 3.28 Å (84° apart).", "The strongest bonds, judged by their lengths, form chains, and the shortest contact between those is Sb–Sb at 4.07 Å.", "Formation energy: −0.218 eV per atom, from rhombohedral Sb (space group R-3m), trigonal Te (space group P3_121) and solid I₂ (space group Cmce).", "Magnetism: no moments survive from a start with parallel spins.", "Band gap (LAK): 1.07 eV, indirect, from a point near k = (0, 0.13, 0) to a point near k = (0.2, 0, 0.4). The least direct gap is 1.34 eV, at the zone-boundary point k = (1, 0, −0.5). Spin–orbit coupling, which is left out, may narrow this gap. In our tests on 207 iodides, pooled over methods from PBE and r²SCAN to hybrids and G₀W₀, it took 0.2 eV off the gap in the median, and up to 0.5. Here k is in the reciprocal axes of the conventional cell."]}, "run_times": {"this_calculation": ["VASP, LAK single point (6 atoms, 24 k-points, spin-polarised, light settings): 2.4 min on 4 vCPUs (Intel Xeon).", "The learned potential PET-OMat, finite-difference Hessian to precondition DFT's relaxation, 2 runs (6 atoms): 8 to 10 s each on 4 vCPUs (AMD EPYC).", "VASP, LAK relaxation (6 atoms, 24 k-points, 8 steps): 9.7 min on 4 vCPUs (Intel Xeon).", "VASP, LAK relaxation (6 atoms, 81 k-points, 5 steps): 4.6 min on 16 vCPUs (AMD EPYC).", "VASP, LAK single point with band energies (6 atoms, 48 k-points, bands at 177 k-points): 14 min on 4 vCPUs (AMD EPYC).", "Together these used 3.0 vCPU-hours."]}}